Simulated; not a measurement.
{"formula": "CsIn2CrF6", "space_group": "Pnnm", "property": "magnetic ground state among collinear orders", "method": {"name": "r²SCAN+U (U = 1 eV on Cr)", "program": "dft", "known_error": "On oxides and halides with a U in our tests, it told rightly whether a magnet has a net moment or is an antiferromagnet in 158 of 184, missed measured ordered moments by 0.3 μB on average, and gave an order to 10 of 11 that really have none. Its competing phases and elements may have used any of our builds. Put on one zero, their energies agreed within 0.13 meV per atom in nine of ten, but about one magnetic run in fifty ended in another state."}, "notes": ["The moments are spins alone, and a site's is that within a sphere whose radius is about 0.4 of its atom's shortest bond.", "In our tests on five chlorides and bromides, the gap in r²SCAN with a U was up to 1.5 eV too narrow. We have tested no fluoride, whose gap may be several eV too narrow."], "caution": "Some of these results are doubtful; see the notes after them.", "structure": {"cell": {"a": 7.348, "b": 9.185, "c": 5.898}, "sites": [["Cs", "2a", 0, 0, 0], ["In", "4g", 0.4386, 0.2375, 0], ["Cr", "2c", 0, 0.5, 0], ["F", "4g", 0.1218, 0.3141, 0], ["F", "8h", 0.1602, 0.5676, 0.2367]], "relaxed_in": "r²SCAN+U (U = 1 eV on Cr)", "starting_structure": "a calculated one from the Alexandria database"}, "values": {"magnetic_order": "ferromagnetic", "kind_of_order_is_decided_in_this_method": false, "net_moment_μB_per_formula_unit": 3.0, "magnetisation_T": 0.18, "site_moments_μB": {"Cr": 2.43}}, "ground_state": {"method": "r²SCAN+U", "program": "dft", "energy_above_hull_meV_per_atom": 56}, "notes_on_the_results": {"notes": ["The lowest orders that were compared lie within 1 meV per magnetic atom of each other, so in this method the crystal would order only below about 10 K, if at all, unless other pairs of spins couple more strongly.", "The crystal's relaxation began in space group P2_1/c with 20 atoms in the primitive cell, and ended within 0.03 Å of the higher symmetry of space group Pnnm.", "The magnetic order is undecided, since the lowest states are too close to rank with confidence. One of them has opposed spins and no net moment, and the values are for another.", "This is the lowest state found from seven collinear starts. With the two compared states relaxed and with the full k-points, the best other state, in which the share of Cr–Cr pairs that are opposed is all at 5.90 Å, half at 6.58 Å and all at 7.35 Å, lies within 0.1 meV per Cr of it. The gap depends on the order: in r²SCAN+U and on the same k-points, another state, with opposed spins and no net moment, has a gap that is 0.19 eV wider."]}}